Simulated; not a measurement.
{"formula": "HgF2", "space_group": "Fm-3m", "property": "electronic permittivity and Born charges", "method": {"name": "HSE06 perturbation theory, with the ions held, on the structure from r²SCAN", "program": "our DFT code", "known_error": "In our tests of HSE06 on 19 crystals without moments, the electronic permittivity was typically 2% from the measured one, and at worst 35% too low."}, "notes": ["The indices and the reflectance, at normal incidence, hold well below the gap and above the vibrations, and the polarisability is by Clausius and Mossotti's relation.", "The structure's stability wasn't tested in HSE06.", "The values leave out spin–orbit coupling.", "The remaining notes are on the crystal's structure and ground state.", "The gap of a halide in r²SCAN is typically 25 to 35% too narrow, by our tests.", "With spin–orbit coupling a gap in r²SCAN is usually too narrow, so it needn't be nearer the real one than the gap without."], "caution": "Some of these results are doubtful; see the notes after them.", "structure": {"cell": {"a": 5.547}, "sites": [["Hg", "4a", 0, 0, 0], ["F", "8c", 0.25, 0.25, 0.25]], "relaxed_in": "r²SCAN", "starting_structure": "a measured one from the Crystallography Open Database"}, "values": {"electronic_permittivity": 3.03, "refractive_index": 1.74, "principal_refractive_indices": [1.741, 1.741, 1.741], "birefringence": 0.0, "reflectance_below_the_gap": 0.073, "electronic_polarisability_Å3_per_formula_unit": 4.11, "electronic_permittivity_tensor": [[3.03, 0, 0], [0, 3.03, 0], [0, 0, 3.03]], "born_charges_e": [{"site": "Hg", "mean": 2.73}, {"site": "F", "mean": -1.36}]}, "ground_state": {"method": "r²SCAN", "program": "our DFT code", "energy_above_hull_meV_per_atom": 0, "magnetic_order": "none"}, "repeats": [{"of": "the electrons' response", "report": ["VASP calculated the response to a field from finite fields in HSE06, on the structure from r²SCAN.", "Electronic permittivity ε∞, with the ions held: 3.03. Well below the gap and above the vibrations, the mean gives a refractive index of 1.740.", "Born charges in e, as means over directions: Hg +2.73, F −1.37.", "VASP's response to a field is on a fixed k-mesh, and unlike our DFT code's has no test of its own error. We set its finite fields up to 2.5 times as strong as those from which VASP warns of tunnelling."]}], "notes_on_the_results": {"notes": ["Where the gap without exact exchange is narrow or closed, as it is here, HSE06's electronic permittivity can be far off."]}, "run_times": {"this_property": ["Our DFT code, HSE06 single point (3 atoms, 6×6×6 k-mesh): 3 s on 16 vCPUs (AMD EPYC).", "Our DFT code, HSE06 DFPT permittivity and Born charges with their ground state (3 atoms, 6×6×6 k-mesh, further k-points of its own for the field's response): 8 s on 16 vCPUs (AMD EPYC).", "Together these used 2.9 vCPU-minutes."]}}